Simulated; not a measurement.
{"defect": "Pt in place of Si", "passivant": "H", "place": "3.1 Å into the Si₀.₇₅Ge₀.₂₅ from interface 1, the upper (001) face of Si₀.₇₅Ge₀.₂₅ under SiO₂", "stack": "HfO₂/SiO₂ on Si₀.₇₅Ge₀.₂₅(001)", "series": ["H beside an impurity on one Si site of Si₀.₇₅Ge₀.₂₅ (at Si77) in a stack of HfO₂/SiO₂ on Si₀.₇₅Ge₀.₂₅(001), by the impurity"], "model": "The clean cell has 289 atoms and is 10.9 × 10.9 Å in the plane. It repeats 16 Å of Si₀.₇₅Ge₀.₂₅, 6 Å of amorphous SiO₂, 10 Å of amorphous HfO₂ and 6 Å of amorphous SiO₂, with no vacuum. The cell is a periodic stack of 16 Å of Si₀.₇₅Ge₀.₂₅(001), at Si's r²SCAN lattice in the plane, and 10 Å of amorphous HfO₂, of about 9.5 g/cm³, with 6 Å of amorphous SiO₂ between them on each side. The alloy is ordered, and its outermost plane on each face is all Si. The channel's two faces have 24 Si–O and 4 Si–H bonds, and 2 Si–Si between their own atoms. The film has just enough oxygen to close every shell. The learned potentials NEP89 and PET-MAD melted the film and cooled it over about 160 ps, with restraints that kept the faces' chosen bonds, the layers and a small dipole, and kept it from crystallising. It was chosen from several such quenches for a clean gap and a weak field in the channel, in r²SCAN, as HfO₂/SiO₂ on Si(001), whose elements were then changed. r²SCAN made and undid 12 defects in it, to let it settle, and relaxed its atoms and its period. A real interface has many local structures, and this is only one model.", "method": "Plane-wave PAW DFT in our DFT code, with waves that fade out about a cutoff of 510 eV and end at 561, the one k-point (¼, ¼, ¼) and 0.01 eV of Gaussian smearing. The meta-GGA r²SCAN and the screened hybrid HSE06 each relaxed all the atoms, at a fixed lattice. The learned potential PET-MAD, which knows no charge, relaxed 46 starts of the bare defect and 72 with the passivant, and proposed their forms. Rough neutral single points, and then the relaxed states' orbitals, suggested which charges could be stable with the Fermi level between about -0.2 and 1.2 eV on HSE06's scale below. No charge past ±4 was tried, nor past ±2 in a cell that differs from the clean one only by an O atom or an added H. r²SCAN relaxed the likeliest forms, and any that were built by rule, with the charge +2, +1, 0, −1, −2, −3 or −4 when bare and +1, 0, −1, −2, −3 or −4 with the passivant. In each charge that the bare defect or the passivated one held, it also relaxed any new form among the lowest two that another learned potential found from those forms and 32 or more distortions. For the bare and the passivated defect that search had two rounds, whose starts and forms are counted together, repeats included. The second had more and other distortions, and handed up to twice as many forms to r²SCAN. HSE06 relaxed the lowest of them, and further starts. Each charge's lowest state was then solved again with a free spin and a search for lower electronic states. A charge counts only if it stays at the defect, and its periodic images are removed by this study's own solution of Komsa and Pasquarello's model for layered dielectrics. The single points are only of the charges that HSE06 holds. So small a cell can't show a shallow level. A layer's band edges are calculated apart, in the same functional on a k-mesh, and lined up by the potential at its inner atoms. They are the bulk material's, and lack a thin layer's confinement, though a monolayer's are those of the lone sheet. A crystal's have r²SCAN's shift from spin–orbit coupling, which nothing else has, and a glass's lie in the tails of its bands. No energy has vibrations or temperature.", "known_errors": "Against 10 measured activation energies of H₂'s reaction with dangling bonds and of the H's loss, with zero-point terms, HSE06 was 0.35 eV off on average (16% of their size). That missed our marks, but beat predicting no change between like cases. The others' mean misses were: HISS 0.36 eV (17%), r²SCAN 0.39 eV (18%). At the Si and Ge of a channel, its barriers counted from H₂ in the gas were on average 0.33 eV too low (21%), and its energies to free an H atom 0.48 eV too high (18%). Some of the measured barriers count from H₂ dissolved in the oxide, which could move that first error by 0.1 eV (6%) either way. Those are all in Si, SiGe, SiC or SiO₂, and no other material's, passivant's or step's energy was checked. r²SCAN's anharmonic X–H stretches were on average 2.6% from 12 measured ones, some of them on free surfaces. That failed our check, as it did no better between like cases than predicting no change. Against 10 measured levels of dangling bonds at Si and SiC under SiO₂, HSE06 was 0.58 eV off on average (28% of the gap). That failed our check, as it did no better between like cases than predicting no change. On Si its +1/0 levels were on average 0.31 eV too low (28%), and its 0/−1 levels 0.13 eV too high (12%). On SiC those of a C adatom over a second-layer C, which may not be the measured centre, were 2.01 eV too high (62%). Against 46 measured levels of main-group defects in bulk crystals, placed in the middle of such stacks' channels, HSE06 gave a value for 43, and was 0.13 eV off on average (7% of the gap). That missed our marks, but beat predicting no change between like cases. Against 24 measured levels of transition metals placed likewise, HSE06 was 0.18 eV off on average (13% of the gap). That passed our check. Against 9 measured levels in insulators, which are less surely assigned, HSE06 gave a value for 7, and was 0.54 eV off on average (8% of the insulator's calculated gap), mostly too low. That missed our marks, but beat predicting no change between like cases. Against 36 measured valence offsets at insulators, HSE06 was 0.73 eV off on average (36% of their size), mostly too low. That missed our marks, but beat predicting no change between like cases. HSE06's isotropic hyperfine couplings were a median of 22% from 9 measured ones. That missed our marks, but beat predicting no change between like cases. This stack's HSE06 barrier for holes from amorphous HfO₂ into amorphous SiO₂, as a mean over its interfaces, is 0.54 eV (53%) under the median of 2 laboratories' measurements. A 4×4 k-mesh moved r²SCAN's formation energies of seven defects by up to 0.03 eV (about 1%) in a stack on Si that is 12 Å wide, and a Si vacancy's by 0.18 eV (about 5%) in one of 11 Å. The search for forms had one round unless the method says two, and it can miss a lower one, above all in a glass. After one round, a harder search put some charge over 0.1 eV lower in r²SCAN in 18 of 70 random defects, by 0.55 eV on average (19% of those formation energies) and up to 1.3. After two, a third round did so in 8 of 50 others, by 0.47 eV on average (23% of those formation energies) and up to 1.0. A state with fewer than two unpaired electrons had our DFT code's light search for lower electronic states, and its standard one lowered none of 180 such states. In 139 defects, VASP's r²SCAN levels on the same structures differed by 0.02 eV on average (0.8% of the first layer's HSE06 gap). In 73 cases drawn at random, a wider search from another seed found a passivated form over 0.1 eV lower in r²SCAN for 21, by up to 3.44 eV (74% of its binding energy). In 69 cases, VASP's r²SCAN binding energy on the same structures differed by 0.03 eV on average (0.5%).", "notes": ["The lone interstitial: In HSE06's charge +1 it brings the new bonds Si39–H290 and Si47–H290. In HSE06's charge −1 it brings the new bond Si52–H290.", "With the passivant: In charge +1 the atoms ended in different forms in HSE06 and r²SCAN, so part of their difference is one of structure.", "With the passivant: At a level outside the gap of Si₀.₇₅Ge₀.₂₅, one of the two charges would in time give its carrier to those bands. It stays at the defect here, since this thin cell's gap is wider or its own atoms hold it."], "conventions": "Edges, levels and orbitals count from each functional's own valence edge of Si₀.₇₅Ge₀.₂₅, where that layer comes nearest to the bare defect, though a lone interstitial inside that layer counts from the edge at its own place. A built-in field makes that edge vary with depth, which moves any energy that changes the charge. A binding energy is what it takes to remove the passivant, and a reaction energy is negative where passivation gives energy off. An energy at an edge or at mid-gap has the Fermi level there in Si₀.₇₅Ge₀.₂₅, and each defect in its lowest held charge. Atoms keep their numbers in the clean stack, added ones follow those, and z runs across the layers. Each near atom is at its periodic image nearest the defect, so a bond may cross the cell's edge. An IAO charge is an atom's charge in our DFT code's intrinsic atomic orbitals.", "band_edges_eV": {"HSE06": {"Si₀.₇₅Ge₀.₂₅": {"valence": 0.0, "conduction": 0.91}, "amorphous SiO₂": {"valence": -4.23, "conduction": 3.24}, "amorphous HfO₂": {"valence": -3.47, "conduction": 2.09}}, "HISS": {"Si₀.₇₅Ge₀.₂₅": {"valence": 0.0, "conduction": 1.17}, "amorphous SiO₂": {"valence": -4.74, "conduction": 3.8}, "amorphous HfO₂": {"valence": -3.92, "conduction": 2.44}}, "TASK": {"Si₀.₇₅Ge₀.₂₅": {"valence": 0.0, "conduction": 0.84}, "amorphous SiO₂": {"valence": -4.0, "conduction": 4.5}, "amorphous HfO₂": {"valence": -3.19, "conduction": 2.12}}, "r²SCAN": {"Si₀.₇₅Ge₀.₂₅": {"valence": 0.0, "conduction": 0.57}, "amorphous SiO₂": {"valence": -3.61, "conduction": 2.75}, "amorphous HfO₂": {"valence": -2.93, "conduction": 1.52}}, "G₀W₀ from HSE06, in the bulk crystal, on HSE06's scale, with no like correction to the defect's levels": {"known_error": "G₀W₀'s edges aren't shown to be better than the hybrids'. It has no vertex terms or vibrations, its gap of Si is 1.41 eV, or 26% over the 1.12 measured at room temperature, and a start from r²SCAN made seven crystals' gaps 6 to 15% narrower.", "Si₀.₇₅Ge₀.₂₅": {"valence": -0.55, "conduction": 0.63}}}, "binding_energy_eV": {"against a free H atom": {"with both in charge 0": {"HSE06": 2.21, "HISS": 2.27, "r²SCAN": 2.27}, "with both in charge −1": {"HSE06": 2.54, "HISS": 2.57, "r²SCAN": 2.52}, "with both in charge −2": {"HSE06": 2.26, "HISS": 2.36}, "at the valence edge": {"HSE06": 2.21, "HISS": 2.33, "r²SCAN": 2.27}, "at mid-gap": {"HSE06": 2.46, "HISS": 2.47, "r²SCAN": 2.49}, "at the conduction edge": {"HSE06": 2.53, "HISS": 2.57, "r²SCAN": 2.52}}, "against interstitial H, as found at one place 6.6 Å into the Si₀.₇₅Ge₀.₂₅": {"at the valence edge, where HSE06 gives that the charge +1": {"HSE06": 1.02, "r²SCAN": 1.18}, "at mid-gap, where HSE06 gives that the charge +1": {"HSE06": 1.72, "r²SCAN": 1.68}, "at the conduction edge, where HSE06 gives that the charge −1": {"HSE06": 1.42, "r²SCAN": 1.45}}}, "reaction_energy_at_mid-gap_eV": {"exchanging atoms with H₂ molecules": {"HSE06": -0.19, "HISS": -0.21, "r²SCAN": -0.15}}, "effect on the gap of Si₀.₇₅Ge₀.₂₅": {"bare, it has a deep level in the gap; with the passivant, it has a deep level in the gap": ["HSE06", "HISS", "TASK", "r²SCAN"]}, "lowest_held_charges_as_the_Fermi_level_rises_through_that_gap": {"bare": {"HSE06": ["0", "−1", "−2"], "HISS": ["0", "−1"], "TASK": ["0", "−1", "−2"], "r²SCAN": ["0", "−1"]}, "passivated": {"HSE06": ["0", "−1"], "HISS": ["+1", "0", "−1"], "TASK": ["0", "−1"], "r²SCAN": ["0", "−1"]}}, "charge_transition_levels_eV": {"bare": {"0/−1": {"HSE06": 0.54, "HISS": 0.69, "TASK": 0.51, "r²SCAN": 0.32}, "−1/−2": {"HSE06": 0.9, "HISS": 1.18, "TASK": 0.82}}, "passivated": {"+1/0": {"HSE06": -0.02, "HISS": 0.06, "TASK": -0.13, "r²SCAN": -0.15}, "0/−1": {"HSE06": 0.21, "HISS": 0.38, "TASK": 0.14, "r²SCAN": 0.07}, "−1/−2": {"HSE06": 1.18, "HISS": 1.39, "TASK": 1.16}}}, "agreement_of_the_functionals": {"spread_of_the_binding_energy_at_mid-gap": "0.03 eV, or 1% of HSE06's binding energy", "all_give_the_reaction_with_the_elements_one_sign": true}, "bare_at_mid-gap_in_HSE06": [{"charge": "0", "net_spin_moment_mu_B": 0, "atoms": [{"atom": "Pt290", "bonds_angstrom": {"Si85": 2.34, "Si82": 2.34, "Si69": 2.362, "Si66": 2.366}, "bond_angles_degrees": [101.2, 102.2, 103.0, 105.6, 112.4, 129.6], "iao_charge": 0.3}], "new_bonds_angstrom": {"Si66–Pt290": 2.37, "Si69–Pt290": 2.36, "Si82–Pt290": 2.34, "Si85–Pt290": 2.34}, "largest_move_of_a_host_atom_angstrom": {"within 5 Å": 0.36, "beyond": 0.39}, "localised_orbitals": [{"eV": 0.7, "spin": "both", "filling": 0.0, "share_on_the_near_atoms": 0.7, "largest_shares": {"Pt290": 0.21, "Si85": 0.15, "Si69": 0.06, "Ge74": 0.05}}, {"eV": 0.96, "spin": "both", "filling": 0.0, "share_on_the_near_atoms": 0.69, "largest_shares": {"Pt290": 0.2, "Si69": 0.12, "Si66": 0.09, "Si76": 0.04}}], "included_correction_for_periodic_images_eV": 0.0}], "passivated_in_HSE06": [{"charge": "+1", "net_spin_moment_mu_B": 0, "atoms": [{"atom": "Pt290", "bonds_angstrom": {"H291": 1.664, "Si82": 2.351, "Si85": 2.378, "Si69": 2.411}, "bond_angles_degrees": [75.9, 88.3, 100.7, 104.5, 107.3, 169.2], "iao_charge": 0.35}, {"atom": "H291", "bonds_angstrom": {"Pt290": 1.664, "Si66": 1.79}, "bond_angles_degrees": [90.8], "iao_charge": -0.1}], "new_bonds_angstrom": {"Si66–H291": 1.79, "Si69–Pt290": 2.41, "Si82–Pt290": 2.35, "Si85–Pt290": 2.38, "Pt290–H291": 1.66}, "largest_move_of_a_host_atom_angstrom": {"within 5 Å": 0.23, "beyond": 0.21}, "localised_orbitals": [{"eV": 0.22, "spin": "both", "filling": 0.0, "share_on_the_near_atoms": 0.68, "largest_shares": {"Pt290": 0.2, "Si85": 0.16, "Si69": 0.07, "Ge74": 0.04}}, {"eV": 0.4, "spin": "both", "filling": 0.0, "share_on_the_near_atoms": 0.64, "largest_shares": {"Pt290": 0.17, "Si69": 0.1, "Si66": 0.09, "Si82": 0.05}}], "included_correction_for_periodic_images_eV": -0.09}, {"charge": "0", "net_spin_moment_mu_B": 1, "atoms": [{"atom": "Pt290", "bonds_angstrom": {"H291": 1.622, "Si82": 2.372, "Si69": 2.378, "Si85": 2.388}, "bond_angles_degrees": [76.3, 82.2, 103.0, 105.8, 110.6, 173.0], "iao_charge": 0.37}, {"atom": "H291", "bonds_angstrom": {"Pt290": 1.622}, "iao_charge": -0.12}], "new_bonds_angstrom": {"Si69–Pt290": 2.38, "Si82–Pt290": 2.37, "Si85–Pt290": 2.39, "Pt290–H291": 1.62}, "largest_move_of_a_host_atom_angstrom": {"within 5 Å": 0.16, "beyond": 0.12}, "hirshfeld_spins": {"Pt290": 0.25, "Si85": 0.18, "Si66": 0.07, "Si69": 0.06}, "hyperfine_couplings_MHz": [{"atom": "Pt290", "isotope": "Pt-195", "isotropic": -255.5, "principal_values": [-516.3, -440.2, 189.8]}, {"atom": "Si85", "isotope": "Si-29", "isotropic": -142.9, "principal_values": [-194.2, -118.2, -116.2]}, {"atom": "Si58", "isotope": "Si-29", "isotropic": -30.6, "principal_values": [-40.0, -26.6, -25.3]}, {"atom": "Si66", "isotope": "Si-29", "isotropic": -16.7, "principal_values": [-33.0, -9.3, -7.9]}], "localised_orbitals": [{"eV": 0.5, "spin": "down", "filling": 0.0, "share_on_the_near_atoms": 0.72, "largest_shares": {"Pt290": 0.21, "Si85": 0.16, "Si69": 0.06, "Si66": 0.06}}, {"eV": 0.78, "spin": "up", "filling": 0.0, "share_on_the_near_atoms": 0.68, "largest_shares": {"Pt290": 0.18, "Si69": 0.13, "Si66": 0.09, "Si76": 0.05}}, {"eV": 0.87, "spin": "down", "filling": 0.0, "share_on_the_near_atoms": 0.69, "largest_shares": {"Pt290": 0.19, "Si69": 0.13, "Si66": 0.09, "Si76": 0.05}}], "included_correction_for_periodic_images_eV": 0.0}, {"charge": "−1", "net_spin_moment_mu_B": 0, "atoms": [{"atom": "Pt290", "bonds_angstrom": {"H291": 1.602, "Si69": 2.339, "Si66": 2.357, "Si85": 2.373, "Si82": 2.385}, "iao_charge": 0.39}, {"atom": "H291", "bonds_angstrom": {"Pt290": 1.602}, "iao_charge": -0.14}], "new_bonds_angstrom": {"Si66–Pt290": 2.36, "Si69–Pt290": 2.34, "Si82–Pt290": 2.39, "Si85–Pt290": 2.37, "Pt290–H291": 1.6}, "largest_move_of_a_host_atom_angstrom": {"within 5 Å": 0.18, "beyond": 0.18}, "localised_orbitals": [{"eV": 1.31, "spin": "both", "filling": 0.0, "share_on_the_near_atoms": 0.68, "largest_shares": {"Pt290": 0.19, "Si69": 0.13, "Si66": 0.1, "Si76": 0.05}}], "included_correction_for_periodic_images_eV": -0.05, "near_atoms_angstrom": {"Pt290": [-0.22, -0.48, 0.54], "H291": [0.57, 0.65, -0.28], "Si66": [-1.58, 0.64, -1.02], "Si69": [0.89, -1.98, -0.88], "Si85": [1.1, 0.77, 2.06], "Si82": [-1.53, -2.01, 1.81], "Si63": [-0.34, 2.12, -2.33], "Ge80": [2.42, 2.13, 0.56], "Ge62": [2.37, -0.68, -2.26], "Si76": [-2.87, 2.08, 0.45], "Si71": [1.04, 3.42, -0.92], "Si70": [3.72, 0.75, -0.91], "Si58": [-3.04, -0.6, -2.39], "Ge53": [1.05, 0.76, -3.7], "Si78": [2.31, -3.31, 0.57], "Si95": [-0.02, 2.44, 3.26], "Si61": [-0.29, -3.38, -2.34], "Ge74": [-2.94, -3.23, 0.32], "Si90": [-3.25, -0.91, 2.98]}}, {"charge": "−2", "net_spin_moment_mu_B": 1, "atoms": [{"atom": "Pt290", "bonds_angstrom": {"H291": 1.597, "Si69": 2.33, "Si85": 2.348, "Si66": 2.35, "Si82": 2.37}, "iao_charge": 0.38}, {"atom": "H291", "bonds_angstrom": {"Pt290": 1.597}, "iao_charge": -0.14}], "new_bonds_angstrom": {"Si66–Pt290": 2.35, "Si69–Pt290": 2.33, "Si82–Pt290": 2.37, "Si85–Pt290": 2.35, "Pt290–H291": 1.6}, "largest_move_of_a_host_atom_angstrom": {"within 5 Å": 0.15, "beyond": 0.19}, "hirshfeld_spins": {"Pt290": 0.24, "Si69": 0.13, "Si66": 0.12, "Si76": 0.05}, "hyperfine_couplings_MHz": [{"atom": "Pt290", "isotope": "Pt-195", "isotropic": -184.0, "principal_values": [-467.8, -322.4, 238.2]}, {"atom": "Si69", "isotope": "Si-29", "isotropic": -123.4, "principal_values": [-160.0, -105.6, -104.6]}, {"atom": "Si66", "isotope": "Si-29", "isotropic": -109.4, "principal_values": [-139.6, -94.9, -93.8]}, {"atom": "Si76", "isotope": "Si-29", "isotropic": -38.8, "principal_values": [-48.2, -34.8, -33.3]}], "localised_orbitals": [{"eV": 0.44, "spin": "up", "filling": 1.0, "share_on_the_near_atoms": 0.7, "largest_shares": {"Pt290": 0.2, "Si85": 0.15, "Si66": 0.07, "Si69": 0.06}}, {"eV": 0.53, "spin": "down", "filling": 1.0, "share_on_the_near_atoms": 0.71, "largest_shares": {"Pt290": 0.2, "Si85": 0.16, "Si66": 0.07, "Si69": 0.06}}, {"eV": 1.07, "spin": "up", "filling": 1.0, "share_on_the_near_atoms": 0.68, "largest_shares": {"Pt290": 0.18, "Si69": 0.12, "Si66": 0.11, "Si76": 0.05}}], "included_correction_for_periodic_images_eV": -0.22}], "hydrogen's_vibrations_in_r²SCAN": {"charge": "−1", "stretches_with_only_that_bond's_atoms_moving_per_cm": [{"bond": "Pt290–H291", "length_angstrom": 1.603, "with_H": {"harmonic": 2064, "anharmonic_fundamental": 1972}, "with_D": {"harmonic": 1464, "anharmonic_fundamental": 1418}}], "harmonic_modes_of_its_H_with_all_other_atoms_held_per_cm": [502, 598, 2061], "their_zero_point_energy_eV": {"H": 0.196, "D": 0.139}}, "higher_forms_with_the_passivant": {"charge +1": {"HSE06": [{"eV_higher": 0.03, "net_spin_moment_mu_B": 0, "new_bonds_angstrom": {"Si66–Pt290": 2.43, "Si69–Pt290": 2.39, "Si82–Pt290": 2.38, "Si85–Pt290": 2.37, "Pt290–H291": 1.63}}]}, "charge −1": {"HSE06": [{"eV_higher": 0.43, "net_spin_moment_mu_B": 2, "new_bonds_angstrom": {"Si66–Pt290": 2.38, "Si69–Pt290": 2.36, "Si82–Pt290": 2.38, "Si85–Pt290": 2.36, "Pt290–H291": 1.6}}], "r²SCAN": [{"eV_higher": 0.06, "net_spin_moment_mu_B": 0, "new_bonds_angstrom": {"Si66–Pt290": 2.36, "Si69–Pt290": 2.34, "Si82–Pt290": 2.37, "Si85–Pt290": 2.39, "Pt290–H291": 1.6}}, {"eV_higher": 0.43, "net_spin_moment_mu_B": 2, "new_bonds_angstrom": {"Si66–Pt290": 2.38, "Si69–Pt290": 2.36, "Si82–Pt290": 2.37, "Si85–Pt290": 2.36, "Pt290–H291": 1.6}}]}}, "charges_tried_and_not_held_with_the_passivant": {"HSE06": {"−3": "the charge or a change of bonds went elsewhere in the stack"}, "r²SCAN": {"−2": "an electron lay in the stack's own empty states, wholly or in part", "−3": "an electron lay in the stack's own empty states, wholly or in part", "−4": "an electron lay in the stack's own empty states, wholly or in part"}}, "run_times": ["r²SCAN relaxation in our DFT code, 54 runs (289 to 290 atoms): 197 to 1,971 s each on 16 vCPUs (AMD EPYC, Intel Xeon, Intel Xeon 6975P-C).", "search of the defect's forms with the learned potential PET-MAD, 6 runs (289 to 290 atoms): 290 to 680 s each on 16 vCPUs (AMD EPYC).", "r²SCAN single point with a search for lower states in our DFT code, 10 runs (289 to 290 atoms): 242 to 1,622 s each on 32 vCPUs (AMD EPYC).", "r²SCAN rough single points on the proposed forms in our DFT code, 12 runs (289 to 290 atoms): 63 to 637 s each on 16 vCPUs (AMD EPYC, Intel Xeon).", "r²SCAN relaxation in our DFT code, 35 runs (289 to 290 atoms): 204 to 1,906 s each on 32 vCPUs (AMD EPYC, AMD EPYC 9755, Intel Xeon).", "r²SCAN relaxation in our DFT code, 23 runs (289 atoms): 15 to 53 s each on one H100.", "relaxations with a learned potential, and not DFT, 18 runs (289 to 290 atoms): 5 to 21 s each on one shared H100.", "HSE06 relaxation in our DFT code, 14 runs (289 to 290 atoms): 521 to 3,867 s each on 32 vCPUs (AMD EPYC, Intel Xeon).", "HSE06 single point with a search for lower states in our DFT code, 3 runs (289 to 290 atoms): 76 to 87 s each on one H200.", "HSE06 single point with a search for lower states in our DFT code, 8 runs (289 to 290 atoms): 80 to 94 s each on one H100.", "HISS single point with a search for lower states in our DFT code, 8 runs (289 to 290 atoms): 98 to 152 s each on one H100.", "TASK single point with a search for lower states in our DFT code, 7 runs (289 to 290 atoms): 24 to 40 s each on one H100.", "TASK single point with a search for lower states in our DFT code (289 atoms): 222 s on 32 vCPUs (AMD EPYC).", "r²SCAN displacements of hydrogen in our DFT code (290 atoms): 1,346 s on 16 vCPUs (Intel Xeon 6975P-C).", "HSE06 relaxation in our DFT code, 3 runs (290 atoms): 25 to 29 s each on one H200.", "HSE06 relaxation in our DFT code, 2 runs (290 atoms): 40 to 46 s each on one H100."]}